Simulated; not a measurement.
{"formula": "Tl", "space_group": "P6_3/mmc", "property": "the elastic constants, and the bulk, shear and Young's moduli", "method": {"name": "small strains, starting from the crystal as relaxed in MS2", "program": "VASP 6.6.1", "run_in": "MS2", "as_run": ["VASP strained the relaxed crystal, in MS2."], "in_general": "The cell is strained slightly along each independent direction, its atoms are relaxed, and the elastic constants are read from the stresses, in the ground state's own method and magnetic order. The moduli are Hill's means for a dense polycrystal at 0 K. They say how a perfect crystal gives at first, and nothing of when it yields or breaks. Our DFT code, VASP or ABINIT gives the forces and stresses, and our own scripts fit the constants to them. Outside our DFT code they also relax the atoms, and they correct VASP's stress for its cutoff."}, "notes": ["VASP strained the relaxed crystal, in MS2."], "values": {"bulk_modulus_in_GPa": 38, "shear_modulus_in_GPa": 7, "Young's_modulus_in_GPa": 19}, "structure": {"cell": {"a": 3.459, "c": 5.499}, "sites": [["Tl", "2c", "1/3", "2/3", 0.25]], "relaxed_in": "MS2", "starting_structure": "a measured one from the Crystallography Open Database"}, "notes_on_the_results": {"notes": ["Elastic constants in GPa (atoms relaxed under strains of about 2%, x along a and y in the plane of a and b): C₁₁ = 43.5, C₁₂ = 35.7, C₁₃ = 30.4, C₃₃ = 60.6, C₄₄ = 8.1.", "A polycrystal, by Hill's mean: bulk modulus 37.6 GPa, shear modulus 6.7 GPa, Young's modulus 19.0 GPa, Poisson's ratio 0.42."]}, "run_times": {"this_calculation": ["The learned potential PET-OMat, finite-difference Hessian to precondition DFT's relaxation, 4 runs (2 atoms): 1 to 10 s each on 4 vCPUs (AMD EPYC), summing to 21 s.", "VASP, MS2 relaxation in a fixed cell for the elastic constants, 2 runs (2 atoms, 8,640 k-points, 1 step): 45 s to 1.7 min each on 16 vCPUs (AMD EPYC).", "VASP, MS2 relaxation in a fixed cell for the elastic constants, 2 runs (2 atoms, 8,640 k-points, 3 steps): 11 to 13 min each on 32 vCPUs.", "Together these used 14 vCPU-hours."]}}